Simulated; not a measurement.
{"formula": "LaNi3Cu2", "space_group": "P6/mmm", "property": "Bader charges", "method": {"name": "r²SCAN, with Bader's analysis of the density", "program": "our DFT code", "known_error": "In our tests on over 100 crystals, our DFT code's and VASP's mean charges of an element differed by 0.01 e in the median, and by about 0.3 e at most, in perchlorates, where our DFT code's match a calculation with all the electrons."}, "notes": ["A Bader charge is not an oxidation state: in a salt it's usually smaller, and in an alloy it also counts how the atoms share the space.", "Our own script averages the atoms' charges, and gives any maximum of the density on a bond between two like atoms of a non-metal or metalloid to those atoms.", "Electrons between the atoms, as in an electride, count as an atom's unless the density has a maximum there."], "structure": {"cell": {"a": 5.049, "c": 3.927}, "sites": [["La", "1a", 0, 0, 0], ["Ni", "3g", 0.5, 0, 0.5], ["Cu", "2c", "1/3", "2/3", 0]], "relaxed_in": "r²SCAN", "starting_structure": "a calculated one from the Materials Project"}, "values": {"mean_charges_e": {"La": 1.49, "Ni": -0.34, "Cu": -0.24}, "mean_basin_volumes_Å3": {"La": 19.8, "Ni": 13.8, "Cu": 12.7}}, "ground_state": {"method": "r²SCAN", "program": "our DFT code", "energy_above_hull_meV_per_atom": 1, "magnetic_order": "none"}, "run_times": {"this_property": ["Our DFT code, r²SCAN single point with Bader charges (6 atoms, 1,300 k-points): 20 s on 4 vCPUs (AMD EPYC)."]}}